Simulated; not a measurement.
{"formula": "C6H8AgIN2", "space_group": "P-1", "property": "large polarons", "method": {"name": "r²SCAN+rVV10, by Fröhlich's model and Feynman's solution of it, from the band masses, the Born charges and the vibrations at Γ, with the response to a field in r²SCAN", "program": "dft", "known_error": "In our tests on six simple semiconductors and halides, the electrons' coupling lay within 20% of the value that follows from measurements in five (listed by Devreese, arXiv:cond-mat/0004497) and was half of it in CuCl (whose measured phonon we took from memory), and holes, edges of d or f bands and compounds of Pb, Bi or Po weren't tested."}, "notes": ["Spin–orbit coupling is left out. Where an edge is made of the levels of I, other than s levels, it can change that carrier's mass severalfold, and the other values change with the mass.", "Masses are in electron masses, at the polar phonons' energy from each band edge, and α is the Fröhlich coupling. The model leaves out short-range forces, which can trap a carrier whatever its α.", "Here k is in the reciprocal vectors of the cell that is given.", "The remaining notes are on the crystal's structure and ground state.", "r²SCAN+rVV10 puts Cu's and Ag's filled d levels too high, so such a compound's gap is typically 0.6 to 1.1 eV too narrow, and can close."], "caution": "Some of these results are doubtful; see the notes after them.", "structure": {"cell": {"a": 4.496, "b": 9.459, "c": 10.604, "alpha": 111.92, "beta": 94.2, "gamma": 96.03}, "sites": [["Ag", "2i", 0.2349, 0.028, 0.4236], ["C", "2i", 0.1583, 0.2194, 0.1358], ["C", "2i", 0.3073, 0.3448, 0.2474], ["C", "2i", 0.3807, 0.6007, 0.9064], ["C", "2i", 0.4596, 0.7807, 0.1565], ["C", "2i", 0.4576, 0.563, 0.7745], ["C", "2i", 0.4592, 0.2709, -0.0126], ["N", "2i", 0.2308, 0.1821, 0.0085], ["N", "2i", 0.3325, 0.9263, 0.197], ["H", "2i", -0.0299, 0.1456, 0.1483], ["H", "2i", 0.1427, 0.9114, 0.1309], ["H", "2i", 0.1961, 0.5323, 0.9272], ["H", "2i", 0.238, 0.3694, 0.3482], ["H", "2i", 0.2956, 0.6935, 0.1671], ["H", "2i", 0.335, 0.4639, 0.6901], ["H", "2i", 0.3401, 0.2026, 0.7712], ["H", "2i", 0.4835, 1.0082, 0.187], ["I", "2i", 0.1854, 0.7631, 0.496]], "relaxed_in": "r²SCAN+rVV10", "starting_structure": "a measured one from the Crystallography Open Database"}, "values": {"electron_frohlich_coupling": null, "electron_polaron_binding_meV": null, "electron_polaron_mass_m_e": null, "hole_frohlich_coupling": null, "hole_polaron_binding_meV": null, "hole_polaron_mass_m_e": null, "mean_longitudinal_polar_phonon_meV": null}, "ground_state": {"method": "r²SCAN+rVV10", "program": "dft", "energy_above_hull_meV_per_atom": 175, "magnetic_order": "none"}, "notes_on_the_results": {"notes": ["A polar vibration is so soft that the coupling depends on small errors in the forces. The lowest polar one lies at 41 cm⁻¹, and its kinetic energy is 42% Ag, 34% C and 14% N. Adding (2.5 meV)² to the square of each vibration's energy changes the coupling by more than our limit of 8%.", "ε∞ is 3.30 and ε₀ is 4.21, and 1/ε∞ − 1/ε₀, as a mean over directions, is 0.0654. The longitudinal polar modes that screen most lie between 8 and 77 meV. One mean stands for them only roughly. Of all this, only ε∞ counts as a value.", "Electrons, at a point near k = (0.01, 0.28, 0.03): the conductivity mass is 1.4, and α uses ⟨√m⟩² = 2.3. Summed over the polar modes, α is 2.97, and with a mean phonon of 17 meV the length √(ħ/2mω) is 9.9 Å. The polaron is bound by 52.5 meV, and its mass is 3.0. With the band's anisotropy, the coupling is taken to add to the polaron's mass as α = 3.40 would in a round band. By direction and band, the masses run from about 0.86 to 30 or more, so one mass stands for them only roughly. None of these numbers for the electrons counts as a value, since they rest on that soft vibration.", "Holes, at the zone-boundary point k = (0, 0, 0.5): the conductivity mass is 1.4, and α uses ⟨√m⟩² = 3.0. Summed over the polar modes, α is 3.38, and with a mean phonon of 17 meV the length √(ħ/2mω) is 8.8 Å. The polaron is bound by 59.3 meV, and its mass is 12. With the band's anisotropy, the coupling is taken to add to the polaron's mass as α = 6.33 would in a round band. By direction and band, the masses run from about 0.48 to 26 or more, so one mass stands for them only roughly. The polaron's mass is unsure, since at so strong a coupling it rises steeply with any error in α, and the carrier may trap itself. None of these numbers for the holes counts as a value, since they rest on that soft vibration.", "The remaining notes are on the crystal's structure and ground state.", "The crystal's relaxation moved far from the starting structure.", "Its volume ends 7% smaller and its cell's b ends 8% shorter than in the measured structure from which it began. The calculation leaves out thermal and zero-point expansion."]}, "run_times": {"this_property": ["r²SCAN+rVV10 finite-difference Γ-point phonons with their ground state (36 atoms, 48 k-points): 54 min on 16 vCPUs (Intel Xeon).", "r²SCAN DFPT permittivity and Born charges with their ground state (36 atoms, 48 k-points, further k-points of its own for the field's response): 61 s on 16 vCPUs (Intel Xeon).", "r²SCAN+rVV10 single point with band energies, 4 runs (36 atoms, 24 k-points): from 8 s (bands at 15 k-points) to 26 s (bands at 392 k-points) on 16 vCPUs (Intel Xeon), summing to 73 s.", "Together these used 15 vCPU-hours."]}}